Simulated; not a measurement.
{"formula": "Cs2HgSnCl6", "space_group": "Fm-3m", "property": "Bader charges", "method": {"name": "r²SCAN+rVV10, with Bader's analysis of the density", "program": "our DFT code", "known_error": "In our tests on over 100 crystals, our DFT code's and VASP's mean charges of an element differed by 0.01 e in the median, and by about 0.3 e at most, in perchlorates, where our DFT code's match a calculation with all the electrons."}, "notes": ["A Bader charge is not an oxidation state: in a salt it's usually smaller, and in an alloy it also counts how the atoms share the space.", "Our own script averages the atoms' charges, and gives any maximum of the density on a bond between two like atoms of a non-metal or metalloid to those atoms.", "The values leave out spin–orbit coupling."], "caution": "The crystal's structure or ground state is in some doubt; see the notes after the results.", "values": {"mean_charges_e": {"Cs": 0.89, "Hg": 0.9, "Sn": 1.39, "Cl": -0.68}, "mean_basin_volumes_Å3": {"Cs": 39.8, "Hg": 19.6, "Sn": 19.8, "Cl": 32.3}}, "structure": {"cell": {"a": 10.781}, "sites": [["Cs", "8c", 0.25, 0.25, 0.25], ["Hg", "4a", 0, 0, 0], ["Sn", "4b", 0.5, 0.5, 0.5], ["Cl", "24e", 0.2466, 0, 0]], "relaxed_in": "r²SCAN+rVV10", "starting_structure": "a calculated one from the Alexandria database"}, "ground_state": {"method": "r²SCAN+rVV10", "program": "our DFT code", "energy_above_hull_meV_per_atom": 88, "magnetic_order": "none"}, "notes_on_the_results": {"notes": ["The remaining notes are on the crystal's structure and ground state.", "At its size, the gap in r²SCAN+rVV10 is typically 20 to 40% too narrow, by our tests, and can be under half the real one."]}, "run_times": {"this_property": ["Our DFT code, r²SCAN+rVV10 single point with Bader charges (10 atoms, 5×5×5 k-mesh): 19 s on 4 vCPUs (Intel Xeon)."]}}